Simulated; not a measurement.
{"formula": "Rb2Co2PdS4", "space_group": "C2/m", "property": "magnetic ground state among collinear orders", "method": {"name": "r²SCAN", "program": "dft", "known_error": "On insulators without a U in our tests, it told rightly whether a magnet has a net moment or is an antiferromagnet in 124 of 135, missed measured ordered moments by 0.4 μB on average, and gave an order to 9 of 22 that really have none. Its competing phases and elements may have used any of our builds. Put on one zero, their energies agreed within 0.13 meV per atom in nine of ten, but about one magnetic run in fifty ended in another state."}, "notes": ["The moments are spins alone, and a site's is that within a sphere whose radius is about 0.4 of its atom's shortest bond.", "A label such as Co1 counts that element's sites, in the structure's order.", "r²SCAN's large moments can open a gap in a chalcogenide or pnictide of Fe, Co or Ni that is really a metal, as FeSe is, though a real gap may also be over twice as wide."], "caution": "Some of these results are doubtful; see the notes after them.", "structure": {"cell": {"a": 6.11, "b": 13.912, "c": 5.702, "beta": 120.06}, "sites": [["Rb", "4g", 0, 0.3374, 0], ["Co", "2a", 0, 0, 0], ["Co", "2c", 0, 0, 0.5], ["Pd", "2d", 0, 0.5, 0.5], ["S", "8j", 0.153, 0.1067, 0.3313]], "relaxed_in": "r²SCAN", "starting_structure": "a calculated one from the Open Quantum Materials Database"}, "values": {"magnetic_order": "antiferromagnetic", "kind_of_order_is_decided_in_this_method": false, "net_moment_μB_per_formula_unit": 0.0, "site_moments_μB": {"Co1": [1.07, -1.07], "Co2": [0.97, -0.97]}, "list_of_orders": [{"order": "the ground state's order (spins opposed in none of the Co1–Co2 pairs at 2.85 Å, all at 5.29 Å, all of the Co1–Co1 pairs at 5.91 Å and half of the Co1–Co2 pairs at 7.56 Å)", "energy_meV_per_magnetic_atom": -0.5}, {"order": "spins opposed in none of the Co1–Co2 pairs at 2.85 Å, none at 5.29 Å, none of the Co1–Co1 pairs at 5.91 Å and all of the Co1–Co2 pairs at 7.56 Å", "energy_meV_per_magnetic_atom": -0.2}, {"order": "parallel spins", "energy_meV_per_magnetic_atom": 0}, {"order": "spins opposed in all of the Co1–Co2 pairs at 2.85 Å, all at 5.29 Å, none of the Co1–Co1 pairs at 5.91 Å and none of the Co1–Co2 pairs at 7.56 Å", "energy_meV_per_magnetic_atom": 36}]}, "ground_state": {"method": "r²SCAN", "program": "dft", "energy_above_hull_meV_per_atom": 35}, "notes_on_the_results": {"notes": ["By their coarse meshes of k-points, the list's energies can be several meV off.", "The magnetic order is undecided, since the lowest states are too close to rank with confidence. One of them has a net moment of 2.0 μB per formula unit, and the values are for another. Spins are parallel out to 2.85 Å, and opposed in all of the Co1–Co2 pairs at 5.29 Å and in none of the Co1–Co1 pairs at 5.70 Å. The spins form alternating (110) layers, 4.9 Å apart.", "This is the lowest state found from ten collinear starts. The list's distances and energies, per Co, are from rougher runs with fewer k-points, on the structure relaxed from parallel spins. With the full k-points, and relaxed only where that promised a gain, this state lies 0.5 meV per Co below parallel spins. Relaxing this order promised next to no gain, so its structure is the one to which the parallel start relaxed. The gap depends on the order: in r²SCAN and on the same k-points, another state, with a net moment of 2.0 μB per formula unit, has a gap that is 0.26 eV narrower. The list leaves out further states, from +19.5 up."]}}